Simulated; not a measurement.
{"formula": "CaNiGa3Ge", "space_group": "I4mm", "property": "Bader charges", "method": {"name": "r²SCAN, with Bader's analysis of the density", "program": "our DFT code", "known_error": "In our tests on over 100 crystals, our DFT code's and VASP's mean charges of an element differed by 0.01 e in the median, and by about 0.3 e at most, in perchlorates, where our DFT code's match a calculation with all the electrons."}, "notes": ["Sites are numbered by element in the order of the structure's list, and are given only where an element's atoms differ by 0.05 e or more.", "A Bader charge is not an oxidation state: in a salt it's usually smaller, and in an alloy it also counts how the atoms share the space.", "Our own script averages the atoms' charges, and gives any maximum of the density on a bond between two like atoms of a non-metal or metalloid to those atoms.", "Electrons between the atoms, as in an electride, count as an atom's unless the density has a maximum there."], "structure": {"cell": {"a": 4.185, "c": 24.001}, "sites": [["Ca", "2a", 0, 0, 0], ["Ca", "2a", 0, 0, 0.3006], ["Ni", "2a", 0, 0, 0.1414], ["Ni", "2a", 0, 0, 0.8629], ["Ga", "4b", 0, 0.5, 0.0887], ["Ga", "4b", 0, 0.5, 0.1973], ["Ga", "4b", 0, 0.5, 0.4066], ["Ge", "2a", 0, 0, 0.4973], ["Ge", "2a", 0, 0, 0.7674]], "relaxed_in": "r²SCAN", "starting_structure": "a calculated one, made by putting other elements into a structure from the Materials Project or the Crystallography Open Database and relaxing it with the learned potential PET-OMat"}, "values": {"mean_charges_e": {"Ca": 1.32, "Ni": -0.66, "Ga": 0.05, "Ge": -0.81}, "charges_of_unlike_sites_e": {"Ca1": 1.25, "Ca2": 1.39, "Ni1": -0.62, "Ni2": -0.7, "Ga1": 0.03, "Ga2": 0.14, "Ga3": -0.02}, "mean_basin_volumes_Å3": {"Ca": 12.9, "Ni": 15.6, "Ga": 17.6, "Ge": 23.6}}, "ground_state": {"method": "r²SCAN", "program": "our DFT code", "energy_above_hull_meV_per_atom": 75, "magnetic_order": "none"}, "run_times": {"this_property": ["Our DFT code, r²SCAN single point with Bader charges (12 atoms, 400 k-points): 75 s on 4 vCPUs (Intel Xeon)."]}}